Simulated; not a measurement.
{"formula": "UAu2In", "space_group": "Fm-3m", "property": "orbital make-up of the electronic states", "method": {"name": "r²SCAN, with Löwdin's projections of the states", "program": "our DFT code", "known_error": "In our tests on 61 crystals, our DFT code and VASP agreed within 0.05 eV on a centre and 1 point on a share nine times in ten, but another choice of orbitals often changes a share by 10 to 60% of itself, and typically moves a centre by 0.1 eV, or by 0.3 for an early metal's d and 0.7 for a metal's p."}, "notes": ["Our DFT code projects the states on free atoms' orbitals, made orthogonal by Löwdin's method, and our own script averages over energy, so counts and shares are approximate.", "A shell's centre is the mean energy of the middle 80% of its filled states, over all its element's atoms, and its marks are the means around their 10% and 90% points. Its count includes its share of the bonds, so a formally empty shell has one too.", "Energies are from the Fermi level, and states are counted down to −12 eV, or −17 for U 6d, In 5s and In 5p. A shell may have gaps between its marks, so its centre is a mean and needn't be a level. Weight in a distant band can pull a mark far out, and the centre too.", "In reality the 5f states of U are much changed by spin–orbit coupling and by correlation, which are left out, so their figures are only a rough guide.", "Densities of states are of both spins, and are converged to about 5%, except beside narrow peaks and in dips. Those at the Fermi level are averaged over about 0.1 eV, so beside a steep edge they take in its tail.", "The rest of the states lies in shells that aren't named, such as most elements' outer s, or in no orbital, as between the atoms. Most metals' empty p shells aren't projected on, so their neighbours' counts and shares take in part of that weight.", "The d shell of U is wide enough to take in part of the neighbours' states, so its weight in the filled states and at the Fermi level can be too high.", "These states are calculated without spin–orbit coupling, which would split Au 5d and In 5p.", "The remaining notes are on the crystal's structure and ground state.", "A partly filled 5f shell has several states in r²SCAN, and a calculation can end in one that is up to 0.1 eV per atom above the lowest, with another gap and another ranking of the magnetic orders. In our tests, r²SCAN's volumes for metals with moments on uranium ran from 4% too small to 7% too large.", "DFT can miss strong correlation in the 5f bands of uranium, so the real states at the Fermi level may be quite different.", "r²SCAN can give a metal moments that are too large, or that the real one lacks, and can choose the wrong order."], "caution": "The crystal's structure or ground state is in some doubt; see the notes after the results.", "structure": {"cell": {"a": 7.054}, "sites": [["U", "4a", 0, 0, 0], ["Au", "8c", 0.25, 0.25, 0.25], ["In", "4b", 0.5, 0.5, 0.5]], "relaxed_in": "r²SCAN", "starting_structure": "a measured one from the Crystallography Open Database"}, "values": {"filled_shells": {"U 6d": {"electrons_per_atom": 2.8, "centre_eV": -3.19, "lower_mark_eV": -6.5, "upper_mark_eV": -0.4}, "U 5f": {"electrons_per_atom": 3.0, "centre_eV": -0.62, "lower_mark_eV": -2.7, "upper_mark_eV": -0.2}, "Au 5d": {"electrons_per_atom": 9.5, "centre_eV": -4.87, "lower_mark_eV": -5.7, "upper_mark_eV": -3.7}, "In 5s": {"electrons_per_atom": 1.2, "centre_eV": -5.67, "lower_mark_eV": -7.9, "upper_mark_eV": -1.9}, "In 5p": {"electrons_per_atom": 2.2, "centre_eV": -2.84, "lower_mark_eV": -6.0, "upper_mark_eV": -0.4}}, "states_at_the_fermi_level_per_eV_per_atom": 0.58, "mean_states_per_eV_per_atom_in_ranges_from_the_fermi_level": {"−1.5 to 0 eV": 0.86, "−0.3 to 0 eV": 0.93, "0 to 0.3 eV": 0.41, "0 to 1.5 eV": 0.84}, "shares_at_the_fermi_level_percent": {"U 5f": 41, "U 6d": 28, "In 5p": 15, "Au 5d": 8, "In 5s": 1, "the rest": 7}, "states_at_the_fermi_level_per_eV_per_atom_of_its_element": {"U 6d": 0.63, "U 5f": 0.95, "Au 5d": 0.094, "In 5s": 0.02, "In 5p": 0.35}}, "ground_state": {"method": "r²SCAN", "program": "our DFT code", "energy_above_hull_meV_per_atom": 0, "magnetic_order": "antiferromagnetic"}, "notes_on_the_results": {"notes": ["Within 1.5 eV of the Fermi level the density of states, per eV and atom and averaged over about 0.1 eV, is highest (2.26) at +1.30 eV. It stays above half of that from +1.12 to +1.48 eV. Within 1.5 eV of the Fermi level it is lowest (0.29) at the lower end of that range.", "The remaining notes are on the crystal's structure and ground state.", "The ground state's moments on uranium are the spins alone, without the orbital moments that spin–orbit coupling brings. The real moments on uranium, and their order, may be quite different, and in many such metals they vanish.", "In its magnetic order, a distortion strains the crystal by up to 1.8%, which is averaged out in the structure that is given.", "Spin–orbit coupling takes the ground state's density of states at the Fermi level from 0.58 to 0.69 per eV per atom."]}, "run_times": {"this_property": ["Our DFT code, r²SCAN single point with density of states (8 atoms, 245 k-points, 1,521-point k-mesh for the density of states, spin-polarised): 32 s on 16 vCPUs (AMD EPYC)."]}}